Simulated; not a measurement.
{"material": "amorphous SiO₂/largely crystalline HfO₂ with an oxide layer of 75% Ce and 25% Lu", "family": "dipole layers between amorphous silica and largely crystalline hafnia", "design": {"dopant": "Lu", "codopant": "Ce", "share": 75}, "added_cations_1e14_per_cm2": {"Ce": 5.44, "Lu": 1.81}, "method": "Learned potentials made this structure. NEP89 quenched the two films, and PET-MAD relaxed them, and then, with every mass set to 25 u, melted the middle of the stack at 5000 K, held it at 3200 K for 4.5 ps, cooled it to 1400 K in 9 ps and then to 100 K, and relaxed it. r²SCAN at 500 eV (PAW, Γ point, dipole correction) then relaxed it for up to 12 steps, towards 0.12 eV/Å. Atoms tagged 0 stayed where the potentials put them, and those tagged 2 moved as one body. The undoped stacks' and crystalline oxides' values were calculated beforehand in the DFT code, with the same PAW files. A threshold shift is the vacuum step of a blank, which is the same stack with a layer of HfO₂, less this stack's.", "check_against_measurements": "This method missed its check: for six elements, differences between mean shifts were 0.32 V off, where 0.25 was allowed and predicting no change gives 0.44. That supports a large change's direction, and not its size. The other quantities are unchecked. No measured shift was compared for Ce. No measured shift was compared for Lu.", "limits": "There is no silicon channel, gate metal or fixed charge, and the layer was put at the interface by hand. The potentials have no explicit long-range electrostatics. PET-MAD's energies favour large dipoles more than r²SCAN's do, so it probably exaggerates differences between layers. The slab's free faces can set its gap. The melt's height is fixed by an assumed volume for each oxide, which the added thickness mostly repeats.", "note": "This is one small glass. Its step scatters from glass to glass by 0.6 to 1.2 V, depending on the layer, so only the mean of many is a prediction. A state's shares are as the DFT code divides it among the atoms, and another division would give other shares.", "zero_of_the_shifts": "The blank only adds HfO₂ to HfO₂, which should shift nothing, yet its vacuum step lies 0.26 ± 0.05 V from that of the stack with no layer, for an unknown cause. So the zero of these shifts is unsure by about that much, and those from the blank were mostly more negative than the measured ones.", "threshold_shift_of_all_cells_V": {"mean": -0.427, "standard_error": 0.062, "cells": 127, "mean_from_the_stack_with_no_layer": -0.159}, "r2SCAN": {"vacuum_step_hafnia_less_silica_eV": -1.4, "slab_gap_eV": 1.616, "highest_filled_state_shares": {"Si": 0.01, "O": 0.89, "Hf": 0.01, "Ce": 0.05, "Lu": 0.03}, "lowest_empty_state_shares": {"Si": 0.0, "O": 0.03, "Hf": 0.0, "Ce": 0.97, "Lu": 0.0}, "threshold_shift_V": -0.216, "largest_force_left_eV_per_angstrom": 0.095, "dopants": {"Ce": {"effective_coordination_number": 4.4, "oxygen_bond_angstrom": 2.185, "share_of_its_oxygens_on_Si": 0.38, "share_of_its_oxygens_on_Hf": 0.43}, "Lu": {"effective_coordination_number": 6.26, "oxygen_bond_angstrom": 2.213, "share_of_its_oxygens_on_Si": 0.09, "share_of_its_oxygens_on_Hf": 0.82}}, "Si_O_Si_bridges": 45, "oxygens_on_one_Si": 7, "O_O_bonds": 0}, "structure_from_the_learned_potentials": {"cell_angstrom": [10.5, 10.5, 29.0], "elements": "Si O Si O O O O O O Si O O O O Si Si O Si O Si O O O O Si O Si Si O O Si O O Si Si Si O O O Si O Si O O O Si Si Si Si O O O O O O O O O O O Si Si O O Si O O Si O O O O Hf O O O O O O O O O O O Hf Hf Hf O Hf O O O O O Hf Hf O O Hf O Hf O O O Hf O O O O Hf Hf O O Hf O O O O Hf Hf O O Hf Hf O O Hf O O Hf O O O Hf Hf O O O Hf O Hf O Hf O Ce O O O O O O Ce O O O O Ce O Lu Ce Ce Ce Lu O O O O", "tags": "11101010110010101110000110000110000010011010110111100110111000100001110011112122211211121222111221212222121122212221211121121112211112211221222211111111111111111111111", "positions_angstrom": [[6.756, 9.043, 10.778], [0.043, 0.677, 10.107], [2.707, 8.538, 11.504], [9.895, 1.526, 6.026], [5.79, 2.832, 14.83], [2.95, 8.216, 5.303], [4.287, 8.508, 20.189], [3.954, 6.67, 8.728], [4.473, 2.932, 10.08], [2.643, 1.867, 13.46], [7.539, 0.433, 5.257], [5.524, 9.154, 5.228], [1.5, 7.401, 11.504], [8.316, 4.594, 7.669], [2.889, 4.691, 13.197], [4.426, 3.384, 8.551], [2.836, 3.34, 14.19], [7.246, 4.518, 8.869], [1.574, 2.681, 10.346], [0.412, 2.685, 6.568], [1.203, 8.597, 7.215], [1.874, 0.763, 8.193], [1.94, 2.366, 6.152], [7.312, 6.016, 9.534], [8.126, 6.324, 10.895], [10.326, 4.081, 6.004], [7.068, 9.426, 5.699], [8.041, 10.284, 8.298], [0.317, 2.795, 8.197], [5.644, 8.45, 9.773], [0.771, 3.132, 11.695], [9.375, 7.399, 7.249], [2.1, 6.208, 6.798], [9.219, 7.242, 5.631], [4.06, 9.236, 5.958], [2.875, 1.327, 7.003], [1.149, 1.888, 12.763], [3.12, 4.274, 8.223], [8.546, 5.795, 5.306], [4.752, 2.975, 11.653], [4.019, 8.038, 12.242], [1.636, 7.568, 6.025], [7.814, 7.869, 11.276], [5.764, 4.244, 8.198], [7.705, 3.525, 10.057], [8.021, 3.55, 11.734], [8.265, 1.59, 6.134], [4.253, 8.25, 8.985], [0.578, 6.82, 10.326], [6.333, 2.676, 11.889], [7.672, 10.064, 9.859], [0.289, 7.352, 5.098], [3.415, 0.221, 5.959], [9.733, 6.106, 10.821], [3.066, 8.85, 9.929], [9.588, 9.929, 7.962], [1.566, 4.449, 12.24], [6.223, 9.688, 12.147], [4.249, 4.392, 12.291], [7.849, 1.303, 7.713], [10.303, 8.498, 8.012], [2.657, 5.803, 8.272], [1.416, 5.929, 9.3], [7.112, 9.356, 7.331], [8.732, 4.411, 6.125], [4.313, 8.902, 7.509], [8.168, 8.371, 5.097], [0.941, 1.682, 9.217], [1.994, 9.758, 12.308], [0.005, 8.172, 9.581], [4.19, 2.051, 7.649], [7.878, 3.098, 5.632], [0.513, 10.082, 18.471], [0.668, 5.9, 20.21], [2.814, 0.918, 14.737], [8.073, 3.229, 13.403], [0.696, 4.275, 23.902], [4.146, 3.193, 20.077], [4.198, 4.275, 23.902], [0.697, 9.524, 23.903], [9.449, 1.866, 21.893], [7.553, 3.311, 19.739], [3.674, 8.497, 15.051], [7.698, 9.523, 23.902], [7.65, 10.124, 18.009], [5.877, 2.019, 19.689], [5.848, 7.162, 19.8], [4.199, 9.524, 23.902], [4.16, 4.594, 18.563], [5.948, 9.841, 22.083], [5.946, 1.868, 21.893], [9.449, 9.84, 22.082], [7.775, 6.289, 20.131], [2.403, 3.22, 18.129], [0.766, 4.54, 18.641], [2.447, 8.373, 23.473], [4.194, 7.084, 23.84], [2.389, 5.764, 18.135], [9.449, 3.124, 23.475], [9.584, 6.038, 18.13], [4.198, 5.709, 22.372], [7.7, 4.274, 23.903], [7.7, 7.082, 23.843], [4.199, 1.834, 23.849], [5.198, 8.572, 13.748], [2.447, 4.593, 22.084], [5.932, 5.736, 18.374], [0.48, 9.811, 16.517], [9.449, 4.588, 22.08], [5.948, 3.123, 23.476], [9.449, 8.373, 23.474], [7.623, 0.739, 20.148], [0.698, 7.082, 23.846], [4.199, 0.462, 22.377], [2.442, 7.119, 21.889], [4.202, 5.909, 20.219], [0.699, 1.833, 23.848], [5.797, 0.639, 18.042], [7.852, 4.795, 18.317], [9.64, 7.255, 19.751], [2.45, 1.871, 21.894], [4.244, 0.684, 20.221], [9.354, 2.141, 19.767], [2.448, 3.125, 23.477], [0.624, 0.744, 20.216], [1.091, 7.416, 15.729], [2.456, 1.956, 19.769], [5.949, 4.591, 22.084], [5.949, 7.117, 21.891], [4.322, 9.737, 18.638], [0.739, 3.202, 20.099], [5.479, 3.115, 17.966], [6.017, 6.917, 14.34], [7.699, 0.459, 22.375], [0.697, 5.71, 22.373], [9.557, 3.525, 18.225], [9.103, 8.739, 18.488], [7.698, 1.832, 23.845], [0.699, 0.461, 22.376], [3.342, 8.24, 17.774], [7.7, 5.708, 22.373], [9.451, 7.116, 21.891], [5.948, 8.374, 23.472], [2.449, 9.845, 22.085], [7.115, 5.068, 14.496], [7.977, 9.614, 16.163], [10.276, 9.142, 13.868], [4.084, 4.655, 16.441], [7.555, 4.558, 16.427], [5.669, 10.386, 14.618], [8.68, 0.6, 12.564], [9.464, 7.992, 15.876], [8.75, 6.488, 14.755], [9.379, 0.832, 18.236], [7.666, 5.209, 12.0], [2.477, 0.37, 18.385], [6.918, 1.146, 13.65], [2.932, 5.972, 14.073], [2.547, 7.31, 19.672], [10.205, 10.004, 11.866], [1.752, 9.385, 14.808], [4.295, 2.575, 16.12], [3.069, 6.64, 16.09], [0.793, 8.493, 19.662], [9.691, 3.312, 11.524], [3.891, 1.779, 12.393], [6.283, 8.686, 18.581]]}, "structure_after_r2SCAN": {"cell_angstrom": [10.5, 10.5, 29.0], "elements": "Si O Si O O O O O O Si O O O O Si Si O Si O Si O O O O Si O Si Si O O Si O O Si Si Si O O O Si O Si O O O Si Si Si Si O O O O O O O O O O O Si Si O O Si O O Si O O O O Hf O O O O O O O O O O O Hf Hf Hf O Hf O O O O O Hf Hf O O Hf O Hf O O O Hf O O O O Hf Hf O O Hf O O O O Hf Hf O O Hf Hf O O Hf O O Hf O O O Hf Hf O O O Hf O Hf O Hf O Ce O O O O O O Ce O O O O Ce O Lu Ce Ce Ce Lu O O O O", "tags": "11101010110010101110000110000110000010011010110111100110111000100001110011112122211211121222111221212222121122212221211121121112211112211221222211111111111111111111111", "positions_angstrom": [[6.759, 9.031, 10.777], [0.019, 0.681, 10.088], [2.696, 8.562, 11.479], [9.895, 1.526, 6.026], [5.784, 2.784, 14.744], [2.95, 8.216, 5.303], [4.3, 8.361, 20.156], [3.954, 6.67, 8.728], [4.488, 2.882, 10.063], [2.607, 1.82, 13.41], [7.539, 0.433, 5.257], [5.524, 9.154, 5.228], [1.502, 7.408, 11.498], [8.316, 4.594, 7.669], [2.879, 4.648, 13.164], [4.426, 3.384, 8.551], [2.823, 3.289, 14.147], [7.243, 4.509, 8.859], [1.579, 2.664, 10.343], [0.412, 2.685, 6.568], [1.203, 8.597, 7.215], [1.874, 0.763, 8.193], [1.94, 2.366, 6.152], [7.32, 6.003, 9.532], [8.129, 6.306, 10.893], [10.326, 4.081, 6.004], [7.068, 9.426, 5.699], [8.041, 10.284, 8.298], [0.317, 2.795, 8.197], [5.637, 8.444, 9.785], [0.751, 3.111, 11.676], [9.375, 7.399, 7.249], [2.1, 6.208, 6.798], [9.219, 7.242, 5.631], [4.06, 9.236, 5.958], [2.875, 1.327, 7.003], [1.109, 1.875, 12.747], [3.12, 4.274, 8.223], [8.546, 5.795, 5.306], [4.744, 2.929, 11.633], [3.977, 8.098, 12.286], [1.636, 7.568, 6.025], [7.828, 7.859, 11.262], [5.764, 4.244, 8.198], [7.674, 3.497, 10.038], [8.012, 3.523, 11.7], [8.265, 1.59, 6.134], [4.256, 8.246, 8.978], [0.579, 6.81, 10.327], [6.325, 2.651, 11.895], [7.676, 10.052, 9.861], [0.289, 7.352, 5.098], [3.415, 0.221, 5.959], [9.74, 6.103, 10.842], [3.067, 8.857, 9.913], [9.588, 9.929, 7.962], [1.533, 4.436, 12.235], [6.241, 9.673, 12.151], [4.229, 4.35, 12.248], [7.849, 1.303, 7.713], [10.303, 8.498, 8.012], [2.657, 5.803, 8.272], [1.416, 5.924, 9.303], [7.112, 9.356, 7.331], [8.732, 4.411, 6.125], [4.313, 8.902, 7.509], [8.168, 8.371, 5.097], [0.936, 1.676, 9.21], [1.949, 9.787, 12.246], [-0.001, 8.163, 9.582], [4.19, 2.051, 7.649], [7.878, 3.098, 5.632], [0.522, 9.94, 18.402], [0.674, 5.753, 20.157], [2.777, 0.851, 14.67], [8.1, 3.166, 13.358], [0.703, 4.131, 23.846], [4.148, 3.052, 20.032], [4.205, 4.131, 23.847], [0.704, 9.38, 23.847], [9.456, 1.722, 21.837], [7.543, 3.153, 19.663], [3.704, 8.432, 15.072], [7.704, 9.379, 23.846], [7.665, 9.978, 17.97], [5.881, 1.867, 19.64], [5.857, 7.004, 19.75], [4.206, 9.38, 23.847], [4.163, 4.449, 18.518], [5.955, 9.697, 22.027], [5.953, 1.724, 21.838], [9.456, 9.697, 22.026], [7.786, 6.142, 20.072], [2.427, 3.069, 18.064], [0.765, 4.392, 18.587], [2.454, 8.229, 23.418], [4.201, 6.94, 23.784], [2.379, 5.623, 18.075], [9.456, 2.98, 23.42], [9.604, 5.888, 18.081], [4.205, 5.565, 22.317], [7.707, 4.13, 23.848], [7.707, 6.938, 23.787], [4.206, 1.69, 23.794], [5.222, 8.57, 13.769], [2.454, 4.449, 22.028], [5.938, 5.571, 18.33], [0.489, 9.701, 16.434], [9.456, 4.444, 22.024], [5.955, 2.98, 23.42], [9.456, 8.229, 23.418], [7.641, 0.59, 20.099], [0.705, 6.938, 23.791], [4.206, 0.318, 22.321], [2.449, 6.975, 21.833], [4.206, 5.753, 20.164], [0.706, 1.689, 23.793], [5.823, 0.478, 18.016], [7.876, 4.652, 18.272], [9.651, 7.109, 19.688], [2.457, 1.727, 21.839], [4.25, 0.538, 20.17], [9.362, 1.985, 19.71], [2.455, 2.982, 23.422], [0.623, 0.596, 20.15], [1.11, 7.341, 15.649], [2.468, 1.805, 19.709], [5.956, 4.447, 22.029], [5.956, 6.973, 21.835], [4.353, 9.58, 18.608], [0.759, 3.056, 20.037], [5.429, 2.936, 17.904], [6.133, 6.956, 14.289], [7.706, 0.315, 22.32], [0.704, 5.567, 22.317], [9.564, 3.375, 18.186], [9.116, 8.593, 18.418], [7.705, 1.688, 23.789], [0.706, 0.317, 22.32], [3.37, 8.085, 17.742], [7.707, 5.564, 22.318], [9.458, 6.972, 21.835], [5.955, 8.23, 23.417], [2.456, 9.701, 22.03], [7.118, 4.996, 14.471], [7.974, 9.521, 16.111], [10.272, 9.011, 13.812], [4.091, 4.558, 16.382], [7.544, 4.39, 16.4], [5.663, 10.393, 14.617], [8.71, 0.53, 12.546], [9.468, 7.916, 15.754], [8.79, 6.269, 14.751], [9.39, 0.692, 18.17], [7.662, 5.183, 11.987], [2.492, 0.216, 18.333], [6.96, 1.139, 13.657], [2.971, 5.931, 14.033], [2.55, 7.164, 19.626], [10.161, 9.916, 11.784], [1.774, 9.286, 14.715], [4.277, 2.488, 16.044], [3.058, 6.554, 16.079], [0.801, 8.344, 19.579], [9.678, 3.297, 11.47], [3.861, 1.739, 12.352], [6.308, 8.524, 18.549]]}, "run_times": ["melt and quench of 2 cells with the learned potential PET-MAD, 64 runs (167 atoms): 2,022 to 11,481 s each on 4 vCPUs (AMD EPYC, Intel Xeon).", "r²SCAN relaxation, 128 runs (167 atoms): 419 to 11,751 s each on 16 vCPUs (AMD EPYC, Intel Xeon).", "HSE06 single point, 4 runs (167 atoms): 603 to 1,278 s each on 16 vCPUs (AMD EPYC, Intel Xeon)."]}